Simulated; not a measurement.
{"formula": "GeAs2Se4", "space_group": "R-3m", "property": "dielectric response", "method": {"name": "r²SCAN perturbation theory for the field, and r²SCAN+rVV10 finite displacements for the vibrations, at 0 K", "program": "dft", "known_error": "In our tests against measurements, in r²SCAN, electronic permittivities of main-group and closed-shell compounds were typically 4% too high (65 crystals)."}, "notes": ["In our tests on crystals that have gaps under 1.5 eV and no Pb or Bi, the electronic permittivity was up to 40% off.", "The indices and the reflectance, at normal incidence, hold well below the gap and above the vibrations, and the polarisability is by Clausius and Mossotti's relation. A single permittivity is a mean over directions, and the single index and the reflectance follow from the mean electronic permittivity. The principal indices are listed lowest first, and the birefringence is their spread.", "Tensors have x along a and y in the plane of a and b, and a Born tensor is that of the atom at its site's listed position, with a row for each direction of the field. An element's sites are numbered in the structure's order.", "The listed frequencies are harmonic, at Γ and transverse, with each degenerate set given once, and a negative one is imaginary. Stability away from Γ wasn't calculated."], "caution": "Some of these results are doubtful; see the notes after them.", "values": {"static_permittivity": null, "electronic_permittivity": 32.6, "ionic_permittivity": null, "refractive_index": 5.71, "principal_refractive_indices": [4.445, 6.244, 6.244], "birefringence": 1.799, "reflectance_below_the_gap": 0.493, "electronic_polarisability_Å3_per_formula_unit": 34.6, "static_permittivity_tensor": null, "electronic_permittivity_tensor": [[39.0, 0, 0], [0, 39.0, 0], [0, 0, 19.8]], "born_charges_e": [{"site": "Ge", "mean": 5.43, "tensor": [[6.43, 0, 0], [0, 6.43, 0], [0, 0, 3.43]]}, {"site": "As", "mean": 7.28, "tensor": [[9.6, 0, 0], [0, 9.6, 0], [0, 0, 2.66]]}, {"site": "Se1", "mean": -4.59, "tensor": [[-6.47, 0, 0], [0, -6.47, 0], [0, 0, -0.83]]}, {"site": "Se2", "mean": -5.41, "tensor": [[-6.34, 0, 0], [0, -6.34, 0], [0, 0, -3.54]]}], "infrared_active_frequencies_cm-1": [-64, 83, 122, 146, 169, 233], "permittivity_that_each_adds": null, "other_optical_frequencies_cm-1": [40, 74, 121, 145, 164, 242], "highest_polar_longitudinal_frequency_cm-1": 236}, "structure": {"cell": {"a": 3.82, "c": 37.696}, "sites": [["Ge", "3a", 0, 0, 0], ["As", "6c", 0, 0, 0.4239], ["Se", "6c", 0, 0, 0.1282], ["Se", "6c", 0, 0, 0.2896]], "relaxed_in": "r²SCAN+rVV10", "starting_structure": "a calculated one, made by putting other elements into a structure from the Materials Project or the Crystallography Open Database and relaxing it with the learned potential PET-OMat"}, "ground_state": {"method": "r²SCAN+rVV10", "program": "dft", "energy_above_hull_meV_per_atom": 73, "magnetic_order": "none"}, "notes_on_the_results": {"notes": ["The least direct gap is only 0.66 eV in r²SCAN, whose gaps are usually too narrow, so the electronic permittivity and the figures that follow from it may be too large. In our tests r²SCAN's ε∞ was 7% above measurement in GaAs, but 29% in Cu₂O, whose band edge has d states.", "The static permittivity is too unsure to count as a result. A vibration at Γ is imaginary, at 64i cm⁻¹, so in r²SCAN+rVV10 the crystal would distort, unless zero-point motion or heat holds it. The ions' response holds only at a minimum. Moving the atoms along the vibration at 64i cm⁻¹ would lower the space group to Cm or C2, or further, depending on how its components are combined. From the electrons and the real vibrations alone, the static permittivity would be 39.5 in the plane of a and b and 27.9 along c, with a mean of 35.6.", "The lowest optical vibration's kinetic energy is 45% As, 41% Se and 13% Ge, and the highest one's 61% As and 39% Se.", "By site, the lowest vibration's kinetic energy is 45% As, 25% Se2, 16% Se1 and 13% Ge.", "The structure's symmetry forbids piezoelectricity.", "The remaining notes are on the crystal's structure and ground state.", "At its size, the gap in r²SCAN+rVV10 is typically 20 to 40% too narrow, by our tests, and can be under half the real one."]}, "run_times": {"this_property": ["r²SCAN+rVV10 finite-difference Γ-point phonons with their ground state (7 atoms, 256 k-points): 37 s on 16 vCPUs (AMD EPYC).", "r²SCAN DFPT permittivity and Born charges with their ground state (7 atoms, 256 k-points, 1,352-point k-mesh for the density and further k-points of its own for the field's response): 2.9 min on 4 vCPUs (AMD EPYC 9R45).", "Together these used 21 vCPU-minutes."]}}